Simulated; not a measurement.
{"formula": "CoPdAs", "space_group": "P4/nmm", "property": "Bader charges", "method": {"name": "r²SCAN, with Bader's analysis of the density", "program": "our DFT code", "known_error": "In our tests on over 100 crystals, our DFT code's and VASP's mean charges of an element differed by 0.01 e in the median, and by about 0.3 e at most, in perchlorates, where our DFT code's match a calculation with all the electrons."}, "notes": ["A Bader charge is not an oxidation state: in a salt it's usually smaller, and in an alloy it also counts how the atoms share the space.", "Our own script averages the atoms' charges, and gives any maximum of the density on a bond between two like atoms of a non-metal or metalloid to those atoms.", "Electrons between the atoms, as in an electride, count as an atom's unless the density has a maximum there."], "caution": "The crystal's structure or ground state is in some doubt; see the notes after the results.", "structure": {"origin_choice": 2, "cell": {"a": 3.682, "c": 6.063}, "sites": [["Co", "2a", 0.75, 0.25, 0], ["Pd", "2c", 0.25, 0.25, 0.3675], ["As", "2c", 0.25, 0.25, 0.7713]], "relaxed_in": "r²SCAN", "starting_structure": "a calculated one from the Open Quantum Materials Database"}, "values": {"mean_charges_e": {"Co": 0.12, "Pd": -0.01, "As": -0.11}, "mean_basin_volumes_Å3": {"Co": 10.4, "Pd": 16.2, "As": 14.5}}, "ground_state": {"method": "r²SCAN", "program": "our DFT code", "energy_above_hull_meV_per_atom": 0, "magnetic_order": "none"}, "notes_on_the_results": {"notes": ["The remaining notes are on the crystal's structure and ground state.", "Learned potentials relaxed some other structures of this formula and put them higher, and DFT didn't calculate them, so one may still be lower."]}, "run_times": {"this_property": ["Our DFT code, r²SCAN single point with Bader charges (6 atoms, 1,024 k-points): 24 s on 4 vCPUs (AMD EPYC)."]}}